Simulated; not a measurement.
{"formula": "HfZrTiAg", "space_group": "P4mm", "property": "relaxed structure and formation energy", "method": {"name": "r²SCAN", "program": "dft", "known_error": "On alloys and other crystals with few anions or none in our tests, it missed measured formation enthalpies by 0.05 eV per atom and volumes by 1.5% on average. Its competing phases and elements may have used any of our builds. Put on one zero, their energies agreed within 0.13 meV per atom in nine of ten, but about one magnetic run in fifty ended in another state."}, "notes": ["A learned potential took the relaxation's first steps, and DFT finished it. No distortion of lower symmetry was looked for, except any that an order of spins or orbitals brings, so the crystal may be unstable against one.", "The values with spin–orbit coupling rest on a further run, with no atom moved. All the others leave it out.", "The hull is built from a list of measured and predicted phases of these elements, in the same method. Most of those were relaxed by a learned potential and then loosely by DFT, which in a few left the potential's cell as it was.", "In our tests the cohesive energies of 22 transition metals missed by 0.4 eV per atom on average, and a compound carries its elements' errors in proportion.", "The states at the Fermi level are averaged over about 0.1 eV.", "Our list of phases has no other structure of this formula, so none was compared."], "values": {"formation_energy_eV_per_atom": -0.037, "energy_above_hull_meV_per_atom": 40, "cohesive_energy_eV_per_atom": 4.94, "band_gap_eV": 0.0, "states_at_fermi_level_per_eV_per_atom": 0.72, "unenhanced_sommerfeld_coefficient_mJ_per_K2_per_mol_of_atoms": 1.7, "density_g_per_cm3": 8.92, "volume_Å3_per_atom": 19.8, "magnetic_order": "none", "formation_energy_with_spin_orbit_eV_per_atom": -0.038, "band_gap_with_spin_orbit_eV": 0.0, "states_at_fermi_level_with_spin_orbit_per_eV_per_atom": 0.73, "dimensions_of_bonding": 3, "is_polar": true, "nearest_neighbours_Å": {"Hf–Ti": 2.95, "Hf–Ag": 3.0, "Zr–Ti": 3.03}, "neighbours": {"Hf": "4 Ti at 2.95 Å, 4 Ag at 3.00 Å and 4 Hf at 3.09 Å [cuboctahedron]", "Zr": "4 Ti at 3.03 Å, 4 Ag at 3.06 Å and 4 Zr at 3.09 Å [cuboctahedron]", "Ti": "4 Hf at 2.95 Å, 4 Zr at 3.03 Å and 4 Ti at 3.09 Å [cuboctahedron]", "Ag": "4 Hf at 3.00 Å, 4 Zr at 3.06 Å and 4 Ag at 3.09 Å [cuboctahedron]"}, "lowest_mixture_of_other_formulas": [{"formula": "HfZrAg", "space_group": "I4mm", "share_of_atoms": 0.75, "formation_energy_eV_per_atom": -0.103, "structure_is_from": "OQMD"}, {"formula": "Ti", "share_of_atoms": 0.25}], "energy_above_that_mixture_meV_per_atom": 40}, "structure": {"cell": {"a": 3.094, "c": 8.274}, "sites": [["Hf", "1a", 0, 0, 0], ["Zr", "1a", 0, 0, 0.4926], ["Ti", "1b", 0.5, 0.5, 0.2397], ["Ag", "1b", 0.5, 0.5, 0.752]], "relaxed_in": "r²SCAN", "before_relaxation": {"source": "a calculated one from the Alexandria database", "space_group": "P4mm", "cell": {"a": 3.107, "c": 8.281}, "sites": [["Hf", "1a", 0, 0, 0], ["Zr", "1a", 0, 0, 0.4874], ["Ti", "1b", 0.5, 0.5, 0.2376], ["Ag", "1b", 0.5, 0.5, 0.7492]]}}, "notes_on_the_results": {"notes": ["The formation energy is relative to hcp Hf, ω-Zr (lower in r²SCAN than its usual form), ω-Ti (lower in r²SCAN than its usual form) and fcc Ag.", "No lower state came from starting with parallel or opposed spins."]}, "run_times": {"relaxation_and_ground_state": ["The learned potential PET-MAD, first guess at the structure, which DFT may not use (4 atoms): 11 s on 4 vCPUs (AMD EPYC).", "r²SCAN single point, 11 runs: from 7 s (4 atoms, 384 k-points, light settings) to 40 s (8 atoms, 256 k-points, spin-polarised, light settings) on 4 vCPUs (AMD EPYC), summing to 3.0 min.", "r²SCAN relaxation (4 atoms, 486 k-points, 6 steps): 20 s on 4 vCPUs (AMD EPYC).", "r²SCAN relaxation (4 atoms, 2,700 k-points, 4 steps): 16 s on 16 vCPUs (AMD EPYC).", "r²SCAN single point with band energies (4 atoms, 588 k-points, bands at 256 k-points): 19 s on 4 vCPUs (AMD EPYC).", "r²SCAN single point with density of states (4 atoms, 2,000 k-points): 25 s on 4 vCPUs (AMD EPYC).", "r²SCAN+SOC single point with density of states (4 atoms, 2,000 k-points): 26 s on 16 vCPUs (AMD EPYC).", "Together these used 28 vCPU-minutes."]}}